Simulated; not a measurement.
{"formula": "MgSiAs2", "space_group": "I-42d", "property": "self-trapping of a carrier as a small polaron", "of": {"carrier": "hole"}, "method": {"name": "r²SCAN supercell at one k-point, searched from several distortions in PBEsol, with the carrier's self-interaction avoided by taking its energy from an orbital of the distorted, neutral cell and its forces from a run with a twentieth of it", "program": "VASP 6.6.1, with our DFT code for the permittivities", "known_error": "In 34 cases in oxides and halides, of which only three were free holes, it agreed with measurement on whether a carrier traps itself."}, "notes": ["A starting distortion around a single atom was calculated for As, and for no other element.", "The remaining notes are on the crystal's structure and ground state.", "The gap in r²SCAN is typically 20 to 30% too narrow, by our tests."], "values": {"trapping_energy_eV": 0.0}, "structure": {"cell": {"a": 5.917, "c": 10.686}, "sites": [["Mg", "4a", 0, 0, 0], ["Si", "4b", 0, 0, 0.5], ["As", "8d", 0.2865, 0.25, 0.125]], "relaxed_in": "r²SCAN", "starting_structure": "a calculated one from the Materials Project"}, "ground_state": {"method": "r²SCAN", "program": "our DFT code", "energy_above_hull_meV_per_atom": 0, "magnetic_order": "none"}, "notes_on_the_results": {"notes": ["The supercell has 48 atoms, and its images lie 10.8 Å apart. In that cell, at one k-point, VASP relaxed one starting distortion with PBEsol, in which it never bound the hole, and then that one with r²SCAN. In r²SCAN, at that k-point, the undistorted cell's highest filled orbital is 90% on As, counting only what lies within spheres about the atoms.", "No self-trapped hole was found. From the likeliest starting structure it spread through the cell in both functionals, even when the forces that it exerts on the atoms were artificially increased. So the trapping energy is given as 0. A large polaron, wider than the cell, isn't ruled out."]}, "run_times": {"this_property": ["Our DFT code, r²SCAN single point (8 atoms, 75 k-points): 7 s on 4 vCPUs (Intel Xeon).", "Our DFT code, r²SCAN DFPT Γ-point phonons, permittivity and Born charges with their ground state (8 atoms, 75 k-points, 144-point k-mesh for the field's response in a reduced basis): 3.8 min on 16 vCPUs (Intel Xeon).", "pydefect, finite-size charge corrections, 2 runs: 3 s each on 4 vCPUs (AMD EPYC)."]}}